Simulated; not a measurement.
{"film": "amorphous In–Mg oxide (In:Mg = 5:1)", "defect": "one H in an oxygen vacancy", "series": "Single H atoms in oxygen vacancies in amorphous In–Mg oxide (In:Mg = 5:1), from site to site", "method": "Plane-wave PAW DFT in our DFT code, at the one k-point (¼, ¼, ¼) and at the film's own fixed lattice. r²SCAN found the structures, with the middle of a smooth cutoff at 330 eV in the searches and then at 540 eV. HSE06, DD-PBE0 and HISS are single points at those structures, at 510 eV. DD-PBE0 has 1/ε∞ = 0.254 of exact exchange, by the film's calculated ε∞, and HISS is a double range-separated hybrid. An even number of electrons was relaxed without spin, and then tested for a lower magnetic state in r²SCAN, but in the hybrids only at saddles with a narrow gap. \"HSE06, relaxed\" is no single point, but has each structure converged again in HSE06. At each charge DFT relaxed starting structures about the site, and for a full shell that stayed there a learned potential proposed more. The lowest form at the site was taken, which needn't be the lowest in the cell. Where hops were searched, it then settled, step by step, into any lower minimum that it reaches with its electrons kept, either over less than 0.2 eV or, if that minimum is no hop away, by a way no higher than its lowest hop. Values are for the settled form unless they say otherwise. Only forms with the H on metal were searched, and a hydroxyl beside trapped electrons may lie lower, as one did by 1.1 eV in r²SCAN in a cell of amorphous SnO₂. Further electrons count as the defect's if a metal within 4.2 Å of the H has a good share of them, so their trap may be a new bond beside it. Some starts at −1 moved metals, an O or the H by 1 to 3 Å to make room for one, and how fast such a form arises is unknown. The learned potential followed up only the first round of those starts, and only where that gave a new or lower form. A formation energy has the Fermi level at the conduction edge, counts O from ½O₂ and H from ½H₂ at rest, and has Kumagai and Oba's correction for a charge's images. A level (q/q′) is the Fermi level at which those charges tie. Levels are counted from the same method's conduction edge in the perfect cell, with its atoms at rest, so a negative one is in the gap and a positive one in the band. That edge is at Γ, from a 2×2×2 mesh. Electrons that spread over more than a quarter of the atoms are the band's, and give no value. Atoms' shares and charges, lengths and harmonic wavenumbers are r²SCAN's. A free energy adds the ideal gas and three modes for each atom that comes or goes, and no other change in the film's vibrations or edges. To see whether the glass itself had relaxed, each full shell's form was undone, with any missing O put back in the best of up to 25 holes. A form one hop away wasn't, and may include such a gain. It's the end of one of the lowest few hops, and others may end lower. A metal counts as bonded to O and to H within 2.65 and 2.45 Å for In and 2.65 and 2.45 Å for Mg. A bond to O is broken or made if it passes that by 0.15 Å on both sides. Coordinates are in Å from the O, the vacant site, the H or the middle of two H.", "film's_making": "The film is modelled by 6 cubic and periodic cells of 145 atoms, with no surface and no hydrogen of their own. They're fully oxidised (In at +3, Mg at +2), so no cation dopes them, and they have no carriers. A learned potential cooled each from a melt, at 30 K/ps from 1,900 to 700 K, at no pressure. Its cations began mixed at random, and cells so small can't show whether they would separate. 2 more of this film's cells were dropped for beginning to crystallise. r²SCAN relaxed the cells to zero pressure, though a cube keeps a shear stress, mostly of 1 to 2 GPa, and aged them: it put a vacancy (neutral, and +2) or a proton at each O, or a hydride beside each metal atom, relaxed, undid that and relaxed again, and kept forms that were over 0.04 eV lower with no O–O or metal–metal bond. A wider search can still find lower ones. A sputtered or ALD film isn't made so, and its structure may differ.", "known_errors": "A random sample of defects was repeated, across some tens of amorphous oxides of In or Sn with various other cations. At the same structures, 34 r²SCAN levels differed in VASP by 0.03 eV, and 70 formation energies by 0.05 (root mean squares; 2 and 4% of the gap). From each method's conduction edge, 136 levels lay on average 0.53 eV higher in r²SCAN than in the RPA with G₀W₀'s edge, and 0.38 higher in HSE06 (20 and 14% of G₀W₀'s gap). DD-PBE0's and HISS's differed from the RPA's by 2 and 4% of it (root mean squares), though their gaps are 19 and 23% wider. None of those was a one-electron level, or that of a hydroxyl's own search. The following tests are of the same methods in amorphous In–Ga–Zn oxides, and not in this film. At 34 sites r²SCAN's search was repeated with twice the effort and another seed. Of their 60 forms, 49 kept their energy within 0.05 eV. Seven came out lower, by up to 0.4 eV (about 30% of r²SCAN's gap), and four higher, by up to 0.75. Forms in five compositions were relaxed again in cells eight times as large, in r²SCAN at the lower cutoff and with no new search. Some bare vacancies then gave their electrons to the band, and fell by 0.4 to 1.5 eV (30% of r²SCAN's gap or more), so the small cell can hold forms that a film wouldn't. They were all three neutral ones whose filled level lay within 0.3 eV of the conduction edge, three of 13 from there to 0.7, and seven of nine at +1 within 0.6, but none of 13 deeper forms. With electrons kept at the defect, 39 levels moved by 0.05 eV (root mean square; 4% of that gap), and 81 formation energies by 0.06, but 20 others, in which more than five atoms move over 0.5 Å, by 0.18 (15%). Those tests were made before starts that rearrange the film were added at −1. With about twice the starts, that form's energy then stayed within 0.05 eV at 11 of 16 sites, fell at two, by up to 0.7 eV (about half of r²SCAN's gap), and rose at three, by up to 0.5. In cells eight times as large, 20 forms with two electrons trapped beside one H were relaxed again too. Five of the nine whose filled level lay over r²SCAN's conduction edge or within 0.3 eV of it gave them to the band, but none of 11 deeper ones. With their electrons kept, their levels moved by 0.05 eV (root mean square; 3% of r²SCAN's gap).", "lab_check": "Nothing that this method gives for defects in this film has been checked against measurements. Against six measured amorphous oxides with Sn or Mg, HSE06's gaps were on average 31% too narrow, and HISS's and DD-PBE0's 12 and 15% off (root mean squares). What follows is of the same method in oxides of In, Ga and Zn alone. We found no measured thermodynamic level or formation energy of this defect in an amorphous film, so those and their trends with composition are unchecked. In crystalline ZnO, r²SCAN makes H on an O site a shallow donor, as is observed. Five of hydrogen's harmonic wavenumbers in crystalline ZnO and In₂O₃ were 5.3% from measured ones in r²SCAN (root mean square, with the stretches' anharmonicity taken out), which just misses our bar of 5%. This defect's two were 8% low and 5% high. HSE06's gap of amorphous InGaZnO₄ is 21% under measured ones, and DD-PBE0's and HISS's are 8 to 9% over.", "cell": {"atoms": "In50 Mg10 O85", "side_Å": 12.34, "film's_density_g/cm³": 6.47}, "site": "cell 4, site 82 (In3Mg), an O that was chosen at random, apart from its cell's others", "that_O_in_the_perfect_film": {"its_metals_(and_how_many_O_each_has)": "Mg at 2.04 Å (5 O), In at 2.10 Å (6 O), In at 2.19 Å (6 O), In at 2.25 Å (6 O)", "Bader_charge_e": -1.36, "electron's_potential_energy_over_the_mean_at_O_eV": 0.07, "atoms_within_3.5_Å_xyz": "O 0.00 0.00 0.00; Mg 2.01 0.28 0.13; In -1.44 1.47 0.42; In -1.35 -1.64 0.49; In -0.18 0.07 -2.25; O 1.99 -0.14 -1.89; O -1.02 -1.84 -1.84; O -2.00 1.18 -1.73; O 1.72 2.31 0.53; O -2.78 -0.18 0.97; O 2.65 -1.22 1.26; O -1.01 -0.89 2.88; O -0.52 2.30 2.37"}, "cell's_gap_eV": {"r²SCAN": 1.35, "HSE06": 2.25, "DD-PBE0": 2.98, "HISS": 3.13, "HSE06, relaxed": 2.3}, "calculated_static_permittivity_in_the_correction": 14.6, "charges": [{"charge": "+1", "starting_structures": "25", "hydrogen_is": "H on metal", "hydrogen": [{"nearest_O_Å": 2.753, "its_metals": "In at 1.91 Å (5 O), Mg at 2.29 Å (4 O), In at 2.33 Å (5 O)", "Bader_charge_e": -0.55}], "from_the_chosen_site_Å": 0.21, "film's_change": {"furthest_move": "O by 0.19 Å"}, "atoms_within_3.5_Å_xyz": "H 0.00 0.00 0.00; In -1.34 1.34 0.26; Mg 2.27 0.22 -0.07; In -1.37 -1.84 0.40; In -0.13 -0.01 -2.56; O -0.88 -1.85 -1.84; O -2.68 -0.29 0.80; O 1.98 -0.23 -2.01; O 1.82 2.15 0.35; O -1.87 1.05 -1.89; O -0.93 -1.02 2.67; O -0.43 2.17 2.19; O 2.70 -1.30 1.08; O -0.63 3.26 -0.54", "H's_wavenumbers_cm⁻¹": [1226, 788, 645], "formation_energy_eV": {"r²SCAN": 3.22, "HSE06": 3.16, "DD-PBE0": 3.48, "HISS": 3.78, "HSE06, relaxed": 3.19}, "of_which_the_images'_correction_in_r²SCAN_eV": 0.1, "to_add_for_a_free_energy_eV": {"for its O, against 0.2 bar of O₂": {"100 °C": -0.39}, "for its H, against 0.05 bar of H₂": {"100 °C": 0.28, "250 °C": 0.4}, "note": "Those two gases can't be in equilibrium together. In H₂, water sets a far lower potential for O, which wasn't calculated."}}, {"charge": "0", "starting_structures": "2, of which 1 gave electrons to the conduction band", "hydrogen_is": "H on metal", "hydrogen": [{"nearest_O_Å": 2.75, "its_metals": "In at 1.89 Å (5 O), Mg at 2.30 Å (4 O), In at 2.35 Å (4 O), In at 2.41 Å (5 O)", "Bader_charge_e": -0.54}], "trapped_electrons": {"of_the_highest_filled_level": "In with 4 O has 23% (and gains 0.49 e), In with 5 O has 12% (and gains 0.20 e)", "closest_of_those_metals": "In–In at 3.06 Å, against 3.41 in the perfect film"}, "from_the_chosen_site_Å": 0.3, "film's_change": {"furthest_move": "O by 1.49 Å", "move_over_0.5_Å": "3 O, 1 In and 1 Mg", "bonds_broken": "3 In–O and 1 Mg–O", "bonds_made": "3 In–O and 2 Mg–O"}, "trapped_electrons'_Kohn–Sham_level_eV": {"r²SCAN": -0.25, "HSE06": -0.79, "DD-PBE0": -1.48, "HISS": -1.39, "HSE06, relaxed": -0.73}, "formation_energy_eV": {"r²SCAN": 4.84, "HSE06": 4.68, "DD-PBE0": 4.7, "HISS": 5.03, "HSE06, relaxed": 4.67}}, {"charge": "−1", "starting_structures": "85, of which 67 gave electrons to the conduction band, 7 trapped their charge elsewhere in the film and 1 went to another place or bonding", "hydrogen_is": "H on metal", "hydrogen": [{"nearest_O_Å": 2.641, "its_metals": "In at 1.87 Å (5 O), In at 2.23 Å (5 O), Mg at 2.27 Å (4 O)", "Bader_charge_e": -0.55}], "trapped_electrons": {"of_the_highest_filled_level": "In with 4 O has 22% (and gains 0.78 e), In with 5 O has 12% (and gains 0.33 e)", "closest_of_those_metals": "In–In at 2.83 Å, against 3.41 in the perfect film"}, "from_the_chosen_site_Å": 0.46, "film's_change": {"furthest_move": "O by 1.68 Å", "move_over_0.5_Å": "3 O and 1 In", "bonds_broken": "3 In–O and 1 Mg–O", "bonds_made": "4 In–O and 2 Mg–O"}, "atoms_within_3.5_Å_xyz": "H 0.00 0.00 0.00; In -1.46 1.06 0.47; In -0.15 -0.30 -2.21; Mg 2.25 -0.13 0.20; In -1.17 -2.18 0.78; O 1.82 1.76 0.74; O 1.96 -0.59 -1.73; O -2.00 0.68 -1.71; O -0.96 -2.20 -1.68; O -2.66 -0.67 1.04; In 1.17 2.68 -0.99; O -0.53 1.80 2.47; O -0.94 2.94 -0.49; O 0.40 1.78 -2.72; O 2.66 -1.67 1.35", "H's_wavenumbers_cm⁻¹": [1366, 816, 624], "trapped_electrons'_Kohn–Sham_level_eV": {"r²SCAN": -0.08, "HSE06": -0.62, "DD-PBE0": -1.31, "HISS": -1.14, "HSE06, relaxed": -0.69}, "formation_energy_eV": {"r²SCAN": 5.01, "HSE06": 4.62, "DD-PBE0": 4.32, "HISS": 4.6, "HSE06, relaxed": 4.58}, "of_which_the_images'_correction_in_r²SCAN_eV": 0.1, "to_add_for_a_free_energy_eV": {"for its O, against 0.2 bar of O₂": {"100 °C": -0.39}, "for its H, against 0.05 bar of H₂": {"100 °C": 0.29}, "note": "Those two gases can't be in equilibrium together. In H₂, water sets a far lower potential for O, which wasn't calculated."}}], "level_(+1/−1)_from_the_conduction_edge_eV": {"r²SCAN": 0.89, "HSE06": 0.73, "DD-PBE0": 0.42, "HISS": 0.41, "HSE06, relaxed": 0.69}, "stable_charge_at_the_conduction_edge,_before_any_hop": {"r²SCAN": "+1", "HSE06": "+1", "DD-PBE0": "+1", "HISS": "+1", "HSE06, relaxed": "+1"}, "those_methods_agree_on_it": true, "formation_energy_of_this_site's_vacancy_with_no_H,_before_any_settling_elsewhere,_by_charge_eV": {"+2": {"r²SCAN": 3.69, "HSE06": 3.74, "DD-PBE0": 4.4, "HISS": 4.82, "HSE06, relaxed": 3.76}, "0": {"r²SCAN": 4.15, "HSE06": 3.96, "DD-PBE0": 4.02, "HISS": 4.55, "HSE06, relaxed": 3.94}}, "energy_of_filling_it_from_H₂,_for_each_H,_with_electrons_at_the_conduction_edge_eV": {"from charge 0 to +1": {"r²SCAN": -0.93, "HSE06": -0.8, "DD-PBE0": -0.53, "HISS": -0.77, "HSE06, relaxed": -0.75}, "from charge +2 to +1": {"r²SCAN": -0.47, "HSE06": -0.58, "DD-PBE0": -0.91, "HISS": -1.04, "HSE06, relaxed": -0.57}}, "notes": ["At charge 0, in r²SCAN, the highest filled level lies over the conduction edge or within 0.6 eV of it, so in a larger cell the band may take its electrons.", "At charge −1, in r²SCAN, the highest filled level lies over the conduction edge or within 0.3 eV of it, so in a larger cell the band may take its electrons.", "At charge −1, the film doesn't go back once the defect is undone, but in r²SCAN stays 0.07 eV over where it began."], "note_on_the_runs": "A run of rough relaxations has up to four, with the time of all and the steps of the longest.", "run_times": ["rough r²SCAN relaxations of a search, in our DFT code, 48 runs (145 atoms): 50 to 1,507 s each on 4 vCPUs (AMD EPYC, AMD EPYC 9755, Intel Xeon).", "relaxations with a learned potential, and not DFT (145 atoms): 7 s on one shared H100.", "r²SCAN relaxation and single point, in our DFT code, 5 runs (145 atoms): 187 to 357 s each on 8 vCPUs (AMD EPYC, AMD EPYC 9755, Intel Xeon).", "single points in HSE06, DD-PBE0, HISS, with the search for lower states, in our DFT code, 4 runs (145 atoms): 36 to 125 s each on one H100.", "HSE06 relaxation and single point, in our DFT code, 4 runs (145 atoms): 20 to 58 s each on one H100.", "r²SCAN force constants by finite differences, in our DFT code, 3 runs (145 atoms): 159 to 204 s each on 8 vCPUs (AMD EPYC, AMD EPYC 9755).", "the molecule O₂ in each method, in our DFT code (2 atoms): 59 s on one H200.", "the molecule H₂ in each method, in our DFT code (2 atoms): 42 s on one H200.", "single points in r²SCAN, HSE06, DD-PBE0, HISS, with the search for lower states, in our DFT code (145 atoms): 4,831 s on 32 vCPUs (Intel Xeon).", "single points in HSE06, with the search for lower states, in our DFT code (145 atoms): 760 s on 32 vCPUs (AMD EPYC)."]}